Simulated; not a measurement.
{"title": "SiCl₂ leaving (*Ge)₂SiCl₂, on Si₀.₅Ge₀.₅(100)-(2×1), with one Cl on each dimer atom (after 1 HCl), at site 4", "sort": "desorption of a product", "process": "chemical etching, by neutral molecules or atoms in a vacuum, with no ions, light or solvent", "equation": "(*Ge)₂SiCl₂ → the surface without it + SiCl₂(g)", "notation": "A star marks an atom that is bound to the rest of the solid, a dot a dangling bond, and (g) one molecule or atom in the gas.", "surface": "Si₀.₅Ge₀.₅(100)-(2×1), with one Cl on each dimer atom. The surface had already been through (*Ge)₂(*GeCl)SiCl + HCl(g) → (*Ge)₂SiCl₂ + *GeHCl. Each earlier step gave the lowest such product that a search found, whatever its barrier.", "series": [{"series": "A surface atom desorbs with its end groups (the atom's end groups: Cl₂; the atom's bonds to the solid: 2; the earlier steps: 1 × HCl; what leaves with it: Cl₂)", "what_changes": "the surface and its site", "here": "Si₀.₅Ge₀.₅(100)-(2×1), with one Cl on each dimer atom; site 4; (*Ge)₂SiCl₂"}], "method": {"slab": "The slab was cut from the bulk crystal, with 7 atomic layers and an H-capped back. The lowest 2 layers and their H are held. For this record DFT relaxed all but the 32 held atoms of the slab's 82 (Ge₂₈Si₂₈H₁₇Cl₉), in a periodic cell of 11.07 by 11.07 Å at 90° (1.22 nm²) that is 27.5 Å high. The cell's sides and the held atoms' places were set beforehand, with our DFT code, another plane-wave PAW code.", "dft": "Plane-wave PAW DFT in VASP 6.6.1, with a cutoff of 500 eV, a 2×2 mesh of k-points shifted from Γ by 0.5 and 0.5 of a step, Gaussian smearing of 0.01 eV and a dipole correction. Each gas is one molecule in a box, at the same cutoff. The PAW datasets are VASP's Cl_h, Ge_GW, Ge_d, H_GW and Si, whose projectors are applied in real space on slabs. Of an element's two, the one with the d shell as valence is for its atoms in the bonds that the search named, those that leave, those bound to N, O or F before the step, and a gas's. Structures were converged on r²SCAN+rVV10's own forces, to 0.03 eV/Å unless a doubt says otherwise, by our optimiser, in which a learned potential only chooses the next point. Each energy is then a single point from a fresh start, with its total moment held at a whole number. Where a closed shell on a slab had orbitals that polarise easily, or a narrow gap, a start with opposed moments was tried too, and a triplet if that won, if the gap was narrow or, in r²SCAN+rVV10, if one atom had filled and empty levels close together. A molecule with a small gap was tried at other total moments. Other methods began from r²SCAN+rVV10's moments, and on a slab kept an open shell's total. The lowest state is given, and that search can miss a lower one. The values in HSE06-D3(BJ), rev-vdW-DF2 and RPBE are such single points on r²SCAN+rVV10's structures, and not those methods' own minima or saddles. RPBE has no dispersion term, so can put a state that dispersion binds, as it does a large adsorbed molecule, far too high. Short launches in RPBE start each run, seed its spins, and print the charges of r²SCAN+rVV10's orbitals, which they then hold still. Their energies and forces, of which VASP can warn, aren't used. HSE06's exact exchange is on VASP's coarser grid (PRECFOCK = Fast), which by an estimate puts about 1% of such cases off by 0.02 to 0.05 eV, or over 10% of a small value.", "search": "Paths were searched with the potential PET-MAD (PET-MAD-S 1.6, learned from r²SCAN without spin), with D3(BJ) added. From 2 choices of reacting atoms it relaxed 97 poses with the bonds half made, tried to climb from 9 of them to saddles, and drove the bonds from 10 other starts, and found 10 paths, repeats included. The choices were of these sorts: directly; with its two neighbours drawn together. 3 of the lowest paths were then tried in DFT. The record gives the lowest, preferring those without side reactions. Each saddle has a negative curvature in DFT, and was followed down on both sides. A lower path, or another reaction altogether, may exist. Beside those counts, a second search from 25 new starts, with another learned potential, offered DFT two further paths. The path that is given came from it. The lowest product was also sought by a second search, from new starts.", "zero_point_terms": "They are harmonic, from the vibrations of 11 atoms at and around the reacting bonds, with all the others held. DFT's are from central differences of 0.03 Å, which soften the turning of an X–H, so that a free H₂'s or HF's reads up to about 200i cm⁻¹. "}, "known_errors": ["Against seven measured activation energies of eliminations from silanes, halodisilanes and germanes in the gas, r²SCAN+rVV10 with zero-point terms was off by 0.18 eV on average (8%), and missed our mark on the changes between like reactions (0.28 eV off, or about 100% of their mean size). On those molecules ωB97M-V (7%) and CCSD(T) (5%) met our marks. Taking SiF₂, SiCl₂, GeCl₂ or GeBr₂ out of a whole dimer on a perfect (100) terrace needed about twice the energy that their measured desorption temperatures imply (2.1 eV or 93% more, for an assumed prefactor of 10¹⁴ per second), which missed our mark, so a real face probably loses them by another route. These checks, and any counts of repeated searches, are from calculations in our DFT code, another code. The quickest 26 of 28 steps that were searched afresh in both codes had the same sort of outcome, though in one a search found only a part of the path. Their r²SCAN+rVV10 barriers and other energies differed by a mean 0.018 eV (under 2%), and by at most 0.05 eV but for two reaction energies (0.13 and 0.28 eV), whose searches probably found different products. The other 2 weren't compared.", "In a random 44 steps with a whole barrier, a harder search from another seed moved that by a mean 0.04 eV (3%), and lowered no highest saddle by over 0.05 eV, but in two it found only a barrier 0.3 or 0.5 eV (5 or 48%) higher. Of eight with a partial or stray path, it lowered one by 1.05 eV (75% of those barriers' mean). Of 11 with no barrier, it gave a saddle in one. ", "Energies are electronic ones, extrapolated to no smearing, with no zero-point, thermal or entropy terms and no spin–orbit coupling. They hold for this slab and coverage, and the slab's size wasn't varied for this case.", "A surface that earlier steps prepared may not be in its lowest form. "], "doubts": ["The alloy is one random arrangement, with each layer half Ge and every dimer Si–Ge, whereas Ge gathers at a real face.", "Some of these results are doubtful; see the notes after them."], "reacting_bonds": {"mechanism_searched": "The reacting Si atom and its Cl₂ are drawn away from every atom that holds them.", "site_and_mechanism": "with its two neighbours drawn together", "bonds_to_break": ["Si53–Ge45", "Si53–Ge46"], "pairs_that_the_search_drew_together": ["Ge45–Ge46"]}, "outcome": "Two saddles were found on the path. The step's largest rise is from the surface before the step to the products apart.", "values": [{"quantity": "barrier", "definition": "The energy of saddle 2 less that of the surface before the step. It's the path's largest rise from a minimum to a later saddle. Each method takes its own largest such value, among the sound states that it calculated, so in RPBE it's from the surface before the step to saddle 1.", "eV": {"r²SCAN+rVV10": 1.79, "HSE06-D3(BJ)": 1.95, "rev-vdW-DF2": 1.25, "RPBE": 1.14}, "agreement": "The slab's 3 methods with dispersion span 0.70 eV, or 39% of r²SCAN+rVV10's value.", "zero_point_term_to_add_eV": {"r²SCAN+rVV10": -0.05}}, {"quantity": "reverse barrier", "definition": "The energy of saddle 1 less that of intermediate 2. It's the largest such rise on the way back from the path's end. Each method takes its own largest such value, among the sound states that it calculated, so in HSE06-D3(BJ) and rev-vdW-DF2 it's from the path's end to saddle 2; and in RPBE it's from the path's end to saddle 1.", "eV": {"r²SCAN+rVV10": 0.05, "HSE06-D3(BJ)": 0.05, "rev-vdW-DF2": 0.09, "RPBE": 0.2}, "agreement": "The slab's 3 methods with dispersion span 0.04 eV.", "zero_point_term_to_add_eV": {"r²SCAN+rVV10": -0.01}}, {"quantity": "largest rise", "definition": "Each method's own largest rise from one state to a later one, between the reactants and the products, among the states that it calculated. In r²SCAN+rVV10 it's from the surface before the step to the products apart.", "eV": {"r²SCAN+rVV10": 2.52, "HSE06-D3(BJ)": 2.82, "rev-vdW-DF2": 1.92, "RPBE": 1.14}, "agreement": "The slab's 3 methods with dispersion span 0.90 eV, or 36% of r²SCAN+rVV10's value.", "zero_point_term_to_add_eV": {"r²SCAN+rVV10": -0.08}}, {"quantity": "reaction energy", "definition": "The energy of the products apart less that of the surface before the step. It's negative where the step releases energy. The surface after is the lowest of 2 relaxed forms.", "eV": {"r²SCAN+rVV10": 2.52, "HSE06-D3(BJ)": 2.82, "rev-vdW-DF2": 1.92, "RPBE": 0.68}, "agreement": "The slab's 3 methods with dispersion agree on the sign, and span 0.90 eV, or 36% of r²SCAN+rVV10's value. RPBE, without dispersion, has the same sign as r²SCAN+rVV10.", "zero_point_term_to_add_eV": {"r²SCAN+rVV10": -0.08}}, {"quantity": "reaction energy before anything leaves", "definition": "The energy of the path's end less that of the surface before the step.", "eV": {"r²SCAN+rVV10": 1.76, "HSE06-D3(BJ)": 1.9, "rev-vdW-DF2": 1.16, "RPBE": 0.94}, "agreement": "The slab's 3 methods with dispersion agree on the sign, and span 0.74 eV, or 42% of r²SCAN+rVV10's value. RPBE, without dispersion, has the same sign as r²SCAN+rVV10.", "zero_point_term_to_add_eV": {"r²SCAN+rVV10": -0.06}}, {"quantity": "desorption energy of what leaves", "definition": "The energy of the products apart less that of the path's end. It includes the surface's relaxation afterwards, and no barrier to it was searched for.", "eV": {"r²SCAN+rVV10": 0.76, "HSE06-D3(BJ)": 0.92, "rev-vdW-DF2": 0.76, "RPBE": -0.26}, "agreement": "The slab's 3 methods with dispersion agree on the sign, and span 0.16 eV, or 21% of r²SCAN+rVV10's value. RPBE, without dispersion, has the opposite sign to r²SCAN+rVV10.", "zero_point_term_to_add_eV": {"r²SCAN+rVV10": -0.02}}], "rate_constants": {"about": "log₁₀ of rates in s⁻¹ over one saddle at one site, by harmonic transition-state theory. Each takes its method's energies, and r²SCAN+rVV10's quantum vibrations of the atoms that the zero-point terms cover, with those under 50 cm⁻¹ raised to that. The spread is that of the methods with dispersion. It isn't the whole error, since tunnelling, other paths, anharmonic motion and the other atoms' entropy are left out. None is given where a barrier is too low for the theory, or from a molecule that the method binds by under 3kT. They haven't been checked against measurements, and aren't rates of growth or etching.", "tables": [{"of": "From the surface before the step over saddle 2. The products lie above this saddle, so the whole step can be far slower. In RPBE another of the path's rises is larger, so there the step can be slower than this. ", "rates": [{"celsius": 25, "log10_per_second": {"r²SCAN+rVV10": -16.0, "HSE06-D3(BJ)": -18.7, "rev-vdW-DF2": -7.0, "RPBE": -1.8}, "spread_in_decades": 11.7}, {"celsius": 250, "log10_per_second": {"r²SCAN+rVV10": -3.2, "HSE06-D3(BJ)": -4.7, "rev-vdW-DF2": 2.0, "RPBE": 4.9}, "spread_in_decades": 6.7}, {"celsius": 600, "log10_per_second": {"r²SCAN+rVV10": 3.7, "HSE06-D3(BJ)": 2.8, "rev-vdW-DF2": 6.8, "RPBE": 8.6}, "spread_in_decades": 4.0}]}, {"of": "Backwards from intermediate 2 over saddle 1. In rev-vdW-DF2 another of the path's rises is larger, so there the step can be slower than this.", "rates": [{"celsius": 25, "log10_per_second": {"r²SCAN+rVV10": 11.7, "HSE06-D3(BJ)": null, "rev-vdW-DF2": 11.6, "RPBE": null}}, {"celsius": 250, "log10_per_second": {"r²SCAN+rVV10": 12.0, "HSE06-D3(BJ)": null, "rev-vdW-DF2": 12.0, "RPBE": null}}, {"celsius": 600, "log10_per_second": {"r²SCAN+rVV10": 12.2, "HSE06-D3(BJ)": null, "rev-vdW-DF2": 12.2, "RPBE": null}}]}]}, "notes": ["Where two minima follow each other on the path, the saddle between them wasn't located. They can differ in conformation or in bonding.", "A separate search over sites and conformers found no product of this equation alone that lies more than 0.05 eV below this path's."], "states": {"about": "All of these are r²SCAN+rVV10's, unless a key names another method. An atom's number is its place in the cell, and a bonded neighbour is any atom within about 1.3 times the sum of the covalent radii, which at a saddle can be a mere contact. Energies count from the surface before the step, with any arriving gas far away. An imaginary wavenumber is from DFT's curvature along a direction that the optimiser's model gave, so its size is roughly a lower limit. A slab's gap and edges are those of the whole thin slab at its k-points, surface states and underside included, so they aren't the material's own. Those points omit Γ, so they can overstate even the slab's gap, and serve only to compare states. Where a molecule has no bound empty level, its LUMO is a state of its box. The dipole is the whole cell's, and is positive where its positive end is on top. Bader's charges are left out where their basins were doubtful, and on a slab with covalent bonds between like atoms, where their signs can mislead. Hirshfeld's are on another scale, and are usually several times smaller. ", "in_order": [{"state": "the surface before the step", "is": "a minimum", "energy_eV": 0.0, "lengths_Å": {"Si53–Ge45": 2.41, "Si53–Ge46": 2.4, "Ge45–Ge46": 3.83}, "bonded_neighbours_Å": {"Ge45": "Si53 2.41, Si37 2.42, Si40 2.45, Ge52 2.45", "Ge46": "Si53 2.40, Ge54 2.44, Ge38 2.45, Ge33 2.47", "Si53": "Cl81 2.05, Cl77 2.07, Ge46 2.40, Ge45 2.41"}, "hirshfeld_charges_e": {"Ge45": -0.01, "Ge46": -0.01, "Si53": 0.18}, "gap_eV": {"r²SCAN+rVV10": 1.48, "HSE06-D3(BJ)": 1.89}, "band_edges_from_the_vacuum_eV": {"r²SCAN+rVV10": {"highest_filled": -6.29, "lowest_empty": -4.81}, "HSE06-D3(BJ)": {"highest_filled": -6.59, "lowest_empty": -4.7}}, "dipole_e_Å": -0.9}, {"state": "the path's start", "is": "a minimum", "energy_eV": 0.0, "lengths_Å": {"Si53–Ge45": 2.41, "Si53–Ge46": 2.4, "Ge45–Ge46": 3.84}}, {"state": "saddle 1", "is": "a saddle", "energy_eV": 1.4, "lengths_Å": {"Si53–Ge45": 3.32, "Si53–Ge46": 2.4, "Ge45–Ge46": 3.48}, "bonded_neighbours_Å": {"Ge45": "Si40 2.46, Si37 2.47, Ge52 2.49", "Ge46": "Si53 2.40, Ge38 2.43, Ge54 2.45, Ge33 2.47", "Si53": "Cl77 2.02, Cl81 2.03, Cl78 2.35, Ge46 2.40"}, "hirshfeld_charges_e": {"Ge45": -0.06, "Ge46": 0.0, "Si53": 0.26}, "gap_eV": {"r²SCAN+rVV10": 1.2, "HSE06-D3(BJ)": 1.56}, "dipole_e_Å": -0.68, "other_bonds_since_the_reactants": "Si53–Cl78 formed"}, {"state": "intermediate 1", "is": "a minimum", "energy_eV": 1.35, "lengths_Å": {"Si53–Ge45": 3.77, "Si53–Ge46": 2.42, "Ge45–Ge46": 3.34}, "other_bonds_since_the_reactants": "Si53–Cl78 formed"}, {"state": "intermediate 2", "is": "a minimum", "energy_eV": 1.35, "lengths_Å": {"Si53–Ge45": 3.86, "Si53–Ge46": 2.43, "Ge45–Ge46": 3.35}, "bonded_neighbours_Å": {"Ge45": "Si40 2.46, Si37 2.46, Ge52 2.50", "Ge46": "Si53 2.43, Ge38 2.46, Ge54 2.48, Ge33 2.48", "Si53": "Cl77 2.01, Cl81 2.02, Cl78 2.19, Ge46 2.43"}, "hirshfeld_charges_e": {"Ge45": -0.06, "Ge46": 0.0, "Si53": 0.27}, "gap_eV": {"r²SCAN+rVV10": 1.07, "HSE06-D3(BJ)": 1.41}, "dipole_e_Å": -0.62, "other_bonds_since_the_reactants": "Si53–Cl78 formed"}, {"state": "saddle 2", "is": "a saddle", "energy_eV": 1.79, "lengths_Å": {"Si53–Ge45": 4.49, "Si53–Ge46": 3.09, "Ge45–Ge46": 3.0}, "bonded_neighbours_Å": {"Ge45": "Si37 2.43, Si40 2.45, Ge52 2.55, Ge46 3.00", "Ge46": "Ge33 2.47, Ge38 2.53, Ge54 2.57, Ge45 3.00", "Si53": "Cl77 2.08, Cl81 2.08, Cl78 2.39"}, "hirshfeld_charges_e": {"Ge45": 0.01, "Ge46": 0.03, "Si53": 0.21}, "gap_eV": {"r²SCAN+rVV10": 0.63, "HSE06-D3(BJ)": 0.91}, "dipole_e_Å": -0.83, "other_bonds_since_the_reactants": "Si53–Cl78 formed"}, {"state": "the path's end", "is": "a minimum", "energy_eV": 1.76, "lengths_Å": {"Si53–Ge45": 4.55, "Si53–Ge46": 3.47, "Ge45–Ge46": 2.99}, "bonded_neighbours_Å": {"Ge45": "Si37 2.44, Si40 2.46, Ge52 2.58, Ge46 2.99", "Ge46": "Ge33 2.46, Ge38 2.48, Ge54 2.59, Ge45 2.99", "Si53": "Cl77 2.08, Cl81 2.10, Cl80 2.71"}, "hirshfeld_charges_e": {"Ge45": 0.03, "Ge46": 0.03, "Si53": 0.17}, "gap_eV": {"r²SCAN+rVV10": 0.72, "HSE06-D3(BJ)": 1.05}, "dipole_e_Å": -0.95, "other_bonds_since_the_reactants": "Si53–Cl80 formed"}, {"state": "the surface after the step", "is": "a minimum", "lengths_Å": {"Ge45–Ge46": 3.0}, "bonded_neighbours_Å": {"Ge45": "Si37 2.43, Si40 2.45, Ge52 2.58, Ge46 3.00", "Ge46": "Ge38 2.45, Ge33 2.46, Ge54 2.60, Ge45 3.00"}, "hirshfeld_charges_e": {"Ge45": 0.02, "Ge46": 0.03}, "gap_eV": {"r²SCAN+rVV10": 0.72, "HSE06-D3(BJ)": 1.06}, "band_edges_from_the_vacuum_eV": {"r²SCAN+rVV10": {"highest_filled": -6.38, "lowest_empty": -5.67}, "HSE06-D3(BJ)": {"highest_filled": -6.64, "lowest_empty": -5.57}}, "dipole_e_Å": -0.87}, {"state": "the leaving gas", "is": "a molecule of SiCl₂", "bonded_neighbours_Å": {"Si53": "Cl81 2.08, Cl77 2.08"}, "hirshfeld_charges_e": {"Si53": 0.26}, "homo_lumo_gap_eV": {"r²SCAN+rVV10": 3.3, "HSE06-D3(BJ)": 4.11}}]}, "structures": {"about": "Positions in Å of the reacting groups and the atoms that hold them, with the vacuum along +z. The minima and saddles are r²SCAN+rVV10's. The slab is periodic in its plane, so two bonded atoms may be printed a cell apart.", "the path's start": "Ge33 13.78 5.48 12.65; Si37 8.30 5.56 12.43; Ge38 11.04 8.30 12.42; Si40 11.11 2.77 12.60; Ge45 9.66 4.23 13.92; Ge46 12.34 6.97 13.99; Ge52 7.75 3.31 15.15; Si53 11.02 5.55 15.40; Ge54 13.32 8.90 15.12; Cl77 12.46 4.19 16.01; Cl78 13.84 8.42 17.17; Cl80 14.23 2.11 17.31; Cl81 10.32 6.05 17.26", "saddle 1": "Ge33 13.80 5.45 12.62; Si37 8.38 5.50 12.49; Ge38 10.93 8.31 12.37; Si40 11.06 2.83 12.59; Ge45 9.99 4.48 14.07; Ge46 12.36 7.03 13.86; Ge52 7.97 3.44 15.10; Si53 11.89 6.29 16.10; Ge54 13.31 9.04 14.86; Cl77 13.21 4.84 16.58; Cl78 13.14 8.07 17.01; Cl80 13.93 1.97 17.25; Cl81 10.45 6.20 17.52", "saddle 2": "Ge33 13.77 5.48 12.60; Si37 8.35 5.56 12.39; Ge38 11.04 8.20 12.43; Si40 11.09 2.81 12.54; Ge45 9.96 4.52 13.89; Ge46 12.12 6.59 14.05; Ge52 7.97 3.50 15.13; Si53 12.74 6.09 17.04; Ge54 13.17 8.78 14.92; Cl77 13.77 5.53 18.75; Cl78 13.64 8.31 17.11; Cl80 13.51 2.67 17.03; Cl81 10.84 6.39 17.81", "the path's end": "Ge33 13.78 5.49 12.58; Si37 8.36 5.57 12.39; Ge38 11.04 8.22 12.39; Si40 11.11 2.80 12.54; Ge45 9.97 4.52 13.88; Ge46 12.09 6.62 13.96; Ge52 7.97 3.48 15.15; Si53 13.16 5.36 17.02; Ge54 13.14 8.71 15.06; Cl77 13.92 5.41 18.95; Cl78 13.65 8.35 17.16; Cl80 13.51 2.68 17.05; Cl81 11.09 5.29 17.43"}, "notes_on_the_results": {"doubts": ["The layer is crowded, with a Cl of the reacting atom 3.03 Å from another atom's, and the energies include that strain or its relief.", "At saddle 2 none of the step's own bonds is clearly forming or breaking: each is either well beyond a bond's length or little changed by the unstable mode, in which Cl81 moves most. So it's either a very loose saddle or that of another motion on the way, such as a group's turning. Values that rest on it are this path's, and a better path may lie lower."]}, "run_times": ["search for the lowest product with the learned potential PET-MAD and D3(BJ), 2 runs (82 atoms): 135 to 197 s each on 16 vCPUs (AMD EPYC).", "r²SCAN+rVV10 relaxation in VASP, with the learned potential PET-MAD choosing the steps, 2 runs (80 to 82 atoms): 497 to 632 s each on 16 vCPUs (AMD EPYC).", "r²SCAN+rVV10 single point in VASP, after a rough start in RPBE, 14 runs (79 to 82 atoms): 247 to 2,511 s each on 32 vCPUs (AMD EPYC, Intel Xeon).", "r²SCAN+rVV10 relaxation of a molecule in VASP, with the learned potential PET-MAD choosing the steps, 2 runs (2 to 3 atoms): 53 to 57 s each on 8 vCPUs (AMD EPYC, Intel Xeon).", "r²SCAN+rVV10 single point of a molecule in VASP, after a rough start in RPBE, 2 runs (2 to 3 atoms): 91 to 140 s each on 8 vCPUs (AMD EPYC).", "relaxations with the learned potential PET-MAD and D3(BJ) (82 atoms): 114 s on 8 vCPUs (AMD EPYC).", "search for the step's paths with the learned potential PET-MAD and D3(BJ) (82 atoms): 972 s on 16 vCPUs (AMD EPYC).", "starts for a second search with the learned potential PET-MAD and D3(BJ) (82 atoms): 164 s on 8 vCPUs (AMD EPYC).", "searches for saddles and their ends with a learned potential, and not DFT (82 atoms): 73 s on one shared H100.", "single points on a second search's paths with the learned potential PET-MAD and D3(BJ) (82 atoms): 58 s on 4 vCPUs (AMD EPYC).", "r²SCAN+rVV10 relaxation in VASP, with the learned potential PET-MAD choosing the steps, 5 runs (79 to 82 atoms): 236 to 2,749 s each on 32 vCPUs (AMD EPYC).", "r²SCAN+rVV10 search for saddles and their ends in VASP, with the learned potential PET-MAD choosing the steps (82 atoms): 23,205 s on 32 vCPUs (AMD EPYC).", "first guesses at the step's saddles with the learned potential PET-MAD and D3(BJ) (82 atoms): 211 s on 16 vCPUs (AMD EPYC).", "relaxations with a learned potential, and not DFT (79 atoms): 7 s on one shared H100.", "checks of the proposed structures with the learned potential PET-MAD and D3(BJ) (82 atoms): 28 s on 8 vCPUs (Intel Xeon).", "rev-vdW-DF2 single point of a molecule in VASP, after a rough start in RPBE (3 atoms): 98 s on 8 vCPUs (AMD EPYC).", "RPBE single point of a molecule in VASP, after a rough start in RPBE (3 atoms): 35 s on 8 vCPUs (AMD EPYC).", "HSE06-D3(BJ) single point of a molecule in VASP, after a rough start in RPBE (3 atoms): 27 s on 8 vCPUs (AMD EPYC).", "rev-vdW-DF2 single point in VASP, after a rough start in RPBE, 6 runs (79 to 82 atoms): 304 to 1,134 s each on 16 vCPUs (AMD EPYC, Intel Xeon).", "RPBE single point in VASP, after a rough start in RPBE, 6 runs (79 to 82 atoms): 222 to 636 s each on 16 vCPUs (AMD EPYC, Intel Xeon).", "HSE06-D3(BJ) single point in VASP, after a rough start in RPBE, 6 runs (79 to 82 atoms): 1,106 to 9,794 s each on 32 vCPUs (AMD EPYC, Intel Xeon).", "r²SCAN+rVV10 force constants by finite differences in VASP, 6 runs (79 to 82 atoms): 5,928 to 11,178 s each on 32 vCPUs (AMD EPYC).", "r²SCAN+rVV10 force constants by finite differences in VASP (3 atoms): 459 s on 8 vCPUs (AMD EPYC)."]}